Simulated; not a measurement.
{"formula": "LuRh2", "space_group": "Fd-3m", "property": "relaxed structure and formation energy", "method": {"name": "r²SCAN", "program": "dft", "known_error": "On alloys and other crystals with few anions or none in our tests, it missed measured formation enthalpies by 0.05 eV per atom and volumes by 1.5% on average. Its competing phases and elements may have used one too. Put on one zero, their energies agreed within 0.13 meV per atom in nine of ten, but about one magnetic run in fifty ended in another state."}, "notes": ["A learned potential took the relaxation's first steps, and DFT finished it. No distortion of lower symmetry was looked for, except any that an order of spins or orbitals brings, so the crystal may be unstable against one.", "The hull is built from a list of measured and predicted phases of these elements, in the same method. Most of those were relaxed by a learned potential and then loosely by DFT, which in a few left the potential's cell as it was.", "In our tests the cohesive energies of 22 transition metals missed by 0.4 eV per atom on average, and a compound carries its elements' errors in proportion.", "The states at the Fermi level are averaged over about 0.1 eV.", "The formation energy is relative to hcp Lu (ferromagnetic in r²SCAN, unlike the real metal; the moments lower it by about 25 meV per atom) and fcc Rh.", "Our list of phases has no other structure of this formula, so none was compared."], "structure": {"origin_choice": 2, "cell": {"a": 7.415}, "sites": [["Lu", "8a", 0.125, 0.125, 0.125], ["Rh", "16d", 0.5, 0.5, 0.5]], "relaxed_in": "r²SCAN", "before_relaxation": {"source": "a measured one from the Crystallography Open Database", "space_group": "Fd-3m", "origin_choice": 2, "cell": {"a": 7.416}, "sites": [["Lu", "8a", 0.125, 0.125, 0.125], ["Rh", "16d", 0.5, 0.5, 0.5]]}}, "values": {"formation_energy_eV_per_atom": -0.79, "energy_above_hull_meV_per_atom": 0, "cohesive_energy_eV_per_atom": 5.86, "band_gap_eV": 0.0, "states_at_fermi_level_per_eV_per_atom": 0.51, "unenhanced_sommerfeld_coefficient_mJ_per_K2_per_mol_of_atoms": 1.2, "density_g_per_cm3": 12.41, "volume_Å3_per_atom": 16.99, "magnetic_order": "none", "dimensions_of_bonding": 3, "is_polar": false, "nearest_neighbours_Å": {"Rh–Rh": 2.62, "Lu–Rh": 3.07}, "neighbours": {"Lu": "12 Rh at 3.07 Å and 4 Lu at 3.21 Å", "Rh": "6 Rh at 2.62 Å and 6 Lu at 3.07 Å [icosahedron]"}, "lowest_mixture_of_other_formulas": [{"formula": "LuRh3", "space_group": "P6_3/mmc", "share_of_atoms": 0.667, "formation_energy_eV_per_atom": -0.593, "structure_is_by_analogy": true}, {"formula": "LuRh", "space_group": "Pm-3m", "share_of_atoms": 0.333, "formation_energy_eV_per_atom": -1.018, "structure_is_from": "the Materials Project"}], "energy_above_that_mixture_meV_per_atom": -55}, "measured": ["Measured at an unlisted temperature: a = 7.416 Å (Transactions of the Metallurgical Society of AIME 236, 1509, 1966; COD 1537888). The relaxed volume is the same.", "Measured: band gap 0 eV (Laves, a metal, no gap).", "Measured: volume 17.04 Å³/atom (diffraction).", "Measured: volume 16.99 Å³/atom (diffraction).", "Measured: volume 16.58 Å³/atom (diffraction)."], "notes_on_the_results": {"notes": ["The relaxed crystal is itself among the listed phases, one from the Materials Project, and the Materials Project or the COD lists a sample in its space group.", "No lower state came from starting with parallel spins."]}, "run_times": {"relaxation_and_ground_state": ["r²SCAN single point, 5 runs (6 atoms): from 3 s (7×7×7 k-mesh, light settings) to 10 s (7×7×7 k-mesh, spin-polarised, light settings) on 4 vCPUs, summing to 28 s.", "r²SCAN relaxation (6 atoms, 7×7×7 k-mesh, 4 steps): 4 s on 4 vCPUs (AMD EPYC).", "r²SCAN single point with band energies (6 atoms, 432 k-points, bands at 83 k-points): 14 s on 4 vCPUs (Intel Xeon).", "Together these used 3.1 vCPU-minutes."]}}